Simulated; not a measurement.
{"formula": "AgNbO3", "space_group": "Pbcm", "property": "the paramagnet's gap, local moments and mass enhancement, from its d electrons' repulsion", "method": {"name": "DFT+DMFT, starting from the crystal as relaxed in r²SCAN", "program": "w2dynamics 1.1.5; Quantum ESPRESSO 7.5; TRIQS 4.0.2", "settings": {"double_counting": "following", "bands": "pbesol", "kelvin": 600, "anion_u": true}, "run_in": "PBEsol+DMFT at 600 K", "by_quantity": ["band gap: PBEsol+DMFT at 600 K, paramagnetic"], "in_general": "Dynamical mean-field theory solves open d shells' density–density repulsion by quantum Monte Carlo, without magnetic order, spin–orbit coupling or correlations between atoms. It starts from DFT, with a fixed U lowering anions' p levels. U is from linear response (±0.5 eV), and J 70% of the atom's. Gaps are mostly within 1 eV of measurement (Fe₂O₃'s is nearly doubled), γ within about threefold. Some Mott insulators stay metallic. This calculation starts from PBEsol's bands. In our tests its gaps on r²SCAN's and PBEsol's bands differed by up to about 0.8 eV, either way. On r²SCAN's its γ was lower in 9 of 10 metals, typically by 15%, and so further below measurement in 8. On r²SCAN's bands over a third of the high-spin oxides of Mn, Fe and Co didn't settle, and so got no values. On PBEsol's, the fluoride MnF₂'s gap is 2 to 4 eV too narrow. Quantum ESPRESSO gives the bands and U. TRIQS gives the orbitals and lattice sums, and w2dynamics the Monte Carlo, which TRIQS repeats. Our own scripts run the loop, fit the self-energy, and derive gaps, masses and γ.", "caveats": ["A broad band may give none, though it holds many states. The gap is found from a self-energy that is continued from imaginary frequencies, so gaps that differ by under about 0.4 eV may differ only by noise.", "Hund's coupling, the double counting and the use of a U on anions were chosen here to suit measured gaps, masses and heat capacities, perhaps including this crystal's."]}, "values": {"paramagnet's_state_by_DMFT_(insulator_semimetal_bad_metal_damped_metal_or_Fermi_liquid)": "insulator", "paramagnet's_gap_by_DMFT_in_eV": 1.8, "magnetic_ions'_share_of_the_states_at_the_poorer_edge_of_the_gap_by_DMFT_taken_as_0_if_there_is_no_gap_or_a_wide_band_sets_it_in_%": 0, "mass_enhancement_by_DMFT": null, "electronic_heat_capacity_coefficient_γ_by_DMFT_per_formula_unit_in_mJ/(mol_K²)": null, "paramagnet's_largest_lasting_local_moment_along_one_axis_by_DMFT_in_μB": 0, "largest_instantaneous_local_moment_along_one_axis_by_DMFT_in_μB": 1.37}, "structure": {"cell": {"a": 5.575, "b": 5.639, "c": 15.579}, "sites": [["Ag", "4c", 0.2414, 0.25, 0], ["Ag", "4d", 0.2377, 0.2201, 0.25], ["Nb", "8e", 0.2565, 0.7182, 0.125], ["O", "4c", 0.8088, 0.25, 0], ["O", "4d", 0.3052, 0.7714, 0.25], ["O", "8e", 0.0415, 0.034, 0.6398], ["O", "8e", 0.461, 0.0413, 0.1102]], "relaxed_in": "r²SCAN", "starting_structure": "a measured one from the Crystallography Open Database"}, "notes_on_the_results": {"notes": ["DFT+DMFT of the paramagnet at 600 K, by w2dynamics and TRIQS on Quantum ESPRESSO's PBEsol bands without spin. The p levels are lowered by a fixed U, from linear response in other compounds: 8 eV on O. The d shells have U from linear response and J at 70% of the free atom's: 3.1 and 0.48 eV for Nb. Those of Ag1 and Ag2 have too few states just above or just below the Fermi level to count as open, and were left as bands.", "The paramagnet is an insulator, with a gap of 1.8 eV, where the bands have a gap of 1.5 eV. In their nearest 0.5 eV, the main bodies of states are 1% Nb d on the filled side and 86% Nb d on the empty one.", "Nb's d shell holds 2.26 electrons with its share of the bonds (2.42 in the bands), and that number fluctuates by ±1.11. Electrons in each orbital, lowest level first (x lies along a, and z at right angles to a and b): t₂g 0.45; t₂g 0.46; t₂g (dx²−y²) 0.46; eg 0.44; eg 0.44.", "Nb's moment is 1.37 μB at any instant, as a root mean square along one axis, and 0.00 μB of that lasts rather than being screened. Its d states peak at about −7.0, +2.4 and +5.5 eV from the middle of the gap. Peaks that lie over 1 eV away are rough, and may merge. A broad band may give none, though it holds many states. The gap is found from a self-energy that is continued from imaginary frequencies, so gaps that differ by under about 0.4 eV may differ only by noise."]}, "run_times": {"this_calculation": ["Quantum ESPRESSO, DFPT@PBEsol linear-response Hubbard U with its ground state (40 atoms, 1 perturbed atom, coarse k- and q-meshes): 32 min on 16 vCPUs (AMD EPYC)."]}}